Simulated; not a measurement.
{"formula": "PrNi", "space_group": "Cmcm", "property": "relaxed structure and ground state", "method": {"name": "vdW-DF2", "program": "VASP 6.6.1", "in_general": "The crystal is relaxed with density functional theory in VASP, a plane-wave PAW code, using vdW-DF2, a nonlocal van der Waals functional, with spin. DFT starts from a learned potential's guess (PET-MAD or PET-OMat) where that lies near the starting structure, and from the starting structure too where the guess goes far. A few collinear magnetic orders are tried wherever a moment survives, and the relaxation keeps the starting symmetry unless such an order lowers it. All this is at 0 K, for perfectly ordered crystals, without zero-point energy, spin–orbit coupling or a Hubbard U. VASP gives the energies, forces and stresses, and our own optimiser moves the atoms and the cell, with the stress corrected for the finite cutoff.", "caveats": ["Holding 4f in the core can leave false steps in formation energy against La and Lu, which keep it in the valence. We haven't measured them in vdW-DF2. A frozen 4f shell overstates the lanthanides' contraction. In our r²SCAN tests against measured cells, insulators' volumes were typically 2% too large with Pr or Nd and 1 to 2% too small with Dy to Tm, against 0.5% too large with Y, La or Lu.", "Our PAW files hold the 4f electrons of Pr in the core, as those of a trivalent ion, so its 4f moments and levels are left out unless a method treats that shell by name."]}, "notes": ["Pr is calculated as trivalent, with its 4f electrons held in the core, so their moment and levels are left out.", "Holding 4f in the core can leave false steps in formation energy against La and Lu, which keep it in the valence. We haven't measured them in vdW-DF2. A frozen 4f shell overstates the lanthanides' contraction. In our r²SCAN tests against measured cells, insulators' volumes were typically 2% too large with Pr or Nd and 1 to 2% too small with Dy to Tm, against 0.5% too large with Y, La or Lu."], "structure": {"cell": {"a": 3.941, "b": 10.933, "c": 4.511}, "sites": [["Pr", "4c", 0, 0.1361, 0.25], ["Ni", "4c", 0, 0.4202, 0.25]], "relaxed_in": "vdW-DF2", "starting_structure": "a measured one from the Crystallography Open Database", "before_relaxation": {"space_group": "Cmcm", "cell": {"a": 3.831, "b": 10.543, "c": 4.369}, "sites": [["Pr", "4c", 0, 0.1382, 0.25], ["Ni", "4c", 0, 0.4276, 0.25]]}}, "values": {"volume_Å3_per_atom": 24.29, "density_g_per_cm3": 6.82, "formation_energy_eV_per_atom": -0.451, "band_gap_eV": 0.0, "magnetic_order_without_4f_moments": "none"}, "measured": ["Measured at an unlisted temperature: a = 3.831 Å, b = 10.543 Å and c = 4.369 Å (Physical Review B 68, 134452, 2003; COD 1534001). The relaxed volume is 10.1% larger. In the measured cell, the relaxed fractional coordinates put every atom within 0.08 Å of its measured place."], "notes_on_the_results": {"notes": ["Relaxed PrNi: space group Cmcm, 4 atoms in the primitive cell, 24.29 Å³ per atom, 6.82 g/cm³", "Neighbours: Pr has 7 Ni (4 at 3.06, 2 at 3.07 and 1 at 3.11 Å) and 8 Pr (2 at 3.73, 4 at 3.89 and 2 at 3.94 Å). Ni has 2 Ni at 2.85 Å and 7 Pr (4 at 3.06, 2 at 3.07 and 1 at 3.11 Å).", "Formation energy: −0.451 eV per atom, from double hcp Pr (space group P6_3/mmc) and ferromagnetic fcc Ni (space group Fm-3m).", "Magnetism: no moments. No lower state came from starting with parallel or opposed spins. Pr's 4f moment is left out, since its 4f electrons are held in the core.", "Band gap (vdW-DF2): none, so it is a metal. The density of states at the Fermi level, averaged over about 0.1 eV, is 0.80 per eV per atom."]}, "run_times": {"this_calculation": ["VASP, vdW-DF2 single point, 10 runs (light settings): from 33 s (4 atoms, 48 k-points, spin-polarised) to 11 min (8 atoms, 120 k-points, spin-polarised) on 16 vCPUs, summing to 26 min.", "The learned potential PET-OMat, finite-difference Hessian to precondition DFT's relaxation, 2 runs (4 atoms): 9 to 10 s each on 4 vCPUs (AMD EPYC).", "VASP, vdW-DF2 relaxation, 2 runs (4 atoms): 3.9 min (200 k-points, 6 steps) and 12 min (1,200 k-points, 8 steps) on 16 vCPUs (Intel Xeon).", "VASP, vdW-DF2 single point with band energies (4 atoms, 480 k-points, bands at 238 k-points): 2.8 min on 16 vCPUs (AMD EPYC).", "Together these used 12 vCPU-hours."]}}